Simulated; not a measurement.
{"formula": "YSc3(BO3)4", "space_group": "P-1", "property": "Seebeck coefficient against doping and temperature", "of": {"carriers": "electrons"}, "method": {"name": "Boltzmann equation at a constant relaxation time, on r²SCAN's bands with spin–orbit coupling", "program": "The DFT code and BoltzTraP2 26.3.1", "known_error": "In our only tests with gaps over 1 eV in r²SCAN, on three oxides and TiCoSb, whose gaps reach 2.2 eV, it fell short of all 14 measured coefficients, typically by a third."}, "notes": ["BoltzTraP2 interpolated the bands from 252 k-points that symmetry leaves distinct, and misses further points near the edges by about 1 meV.", "Each mass is that of one parabolic band with as many electrons and the same conductivity or Seebeck coefficient.", "The values without an axis are for grains of all orientations side by side. In so low a symmetry the axes are the conductivity's principal ones, which are found anew at each doping and temperature.", "While one sign of carrier conducts, the coefficient depends on how the relaxation time changes with energy, and not on its length. The second set of values has scattering in proportion to the density of states, which in doped crystals missed measurements by more, nearly always falling short, and sometimes had the wrong sign.", "Doping only moves the Fermi level in the static crystal's bands, which is crude at 10²¹ per cm³. Phonon drag and polarons are left out, and whether the crystal can be so doped or so heated isn't calculated.", "The remaining notes are on the crystal's structure and ground state.", "The gap in r²SCAN is typically 20 to 30% too narrow, by our tests."], "caution": "Some of these results are doubtful; see the notes after them.", "structure": {"cell": {"a": 4.812, "b": 5.901, "c": 7.639, "alpha": 105.11, "beta": 90.13, "gamma": 90.04}, "sites": [["Y", "1a", 0, 0, 0], ["Sc", "1b", 0, 0, 0.5], ["Sc", "1e", 0.5, 0.5, 0], ["Sc", "1h", 0.5, 0.5, 0.5], ["B", "2i", 0.0025, 0.4933, 0.7461], ["B", "2i", 0.4973, 0.9966, 0.2588], ["O", "2i", 0.1436, 0.3534, 0.6007], ["O", "2i", 0.1512, 0.6267, 0.8909], ["O", "2i", 0.2124, 0.997, 0.2637], ["O", "2i", 0.2847, 0.4955, 0.2509], ["O", "2i", 0.3513, 0.8536, 0.6061], ["O", "2i", 0.3721, 0.1506, 0.8874]], "relaxed_in": "r²SCAN", "starting_structure": "a guess, made by putting other elements into another crystal's structure, and relaxing or resizing it with learned potentials"}, "values": {"net_doping_per_cm3": [1e+18, 1e+19, 1e+20, 1e+21], "seebeck_coefficient_microvolt_per_K": {"300 K": [-596, -399, -219, -95], "600 K": [-721, -523, -329, -154], "900 K": [-781, -583, -386, -196]}, "seebeck_coefficient_with_scattering_by_density_of_states_microvolt_per_K": {"300 K": [-505, -309, -129, -25], "600 K": [-620, -422, -229, -68], "900 K": [-692, -494, -297, -114]}, "seebeck_coefficient_by_axis_microvolt_per_K": {"best conducting": {"300 K": [-595, -399, -218, -96], "600 K": [-721, -524, -329, -155], "900 K": [-782, -584, -386, -198]}, "second": {"300 K": [-598, -401, -221, -102], "600 K": [-730, -532, -338, -164], "900 K": [-789, -591, -393, -204]}, "third": {"300 K": [-594, -398, -217, -86], "600 K": [-710, -512, -318, -142], "900 K": [-770, -572, -374, -186]}}, "conductivity_over_relaxation_time_1e18_per_ohm_m_s": {"300 K": [0.015, 0.15, 1.4, 12], "600 K": [0.011, 0.11, 1.1, 9.1], "900 K": [0.0078, 0.077, 0.76, 6.7]}, "conductivity_over_relaxation_time_by_axis_1e18_per_ohm_m_s": {"best conducting": {"300 K": [0.016, 0.16, 1.6, 13], "600 K": [0.012, 0.12, 1.2, 10], "900 K": [0.0087, 0.087, 0.86, 7.6]}, "second": {"300 K": [0.014, 0.14, 1.4, 12], "600 K": [0.011, 0.11, 1.1, 9.6], "900 K": [0.0081, 0.081, 0.8, 7.2]}, "third": {"300 K": [0.013, 0.13, 1.3, 10], "600 K": [0.0097, 0.096, 0.94, 7.6], "900 K": [0.0064, 0.064, 0.63, 5.4]}}, "fermi_level_above_the_conduction_band_bottom_eV": {"300 K": [-0.11, -0.05, 0.02, 0.13], "600 K": [-0.29, -0.17, -0.05, 0.09], "900 K": [-0.52, -0.34, -0.16, 0.04]}, "conductivity_mass_in_electron_masses": {"300 K": [1.9, 1.9, 2.0, 2.4], "600 K": [2.5, 2.5, 2.6, 3.1], "900 K": [3.6, 3.6, 3.7, 4.2]}, "seebeck_mass_in_electron_masses": {"300 K": [2.2, 2.2, 2.4, 3.4], "600 K": [2.9, 2.9, 3.0, 3.2], "900 K": [3.1, 3.1, 3.1, 3.1]}, "highest_power_factor_over_relaxation_time_1e10_W_per_m_K2_s": {"300 K": 11, "600 K": 22, "900 K": 26}, "doping_at_that_power_factor_per_cm3": {"300 K": 8e+20, "600 K": 9e+20, "900 K": 1e+21}, "seebeck_coefficient_at_that_power_factor_microvolt_per_K": {"300 K": -104, "600 K": -162, "900 K": -196}, "gap_of_these_bands_eV": 4.78}, "ground_state": {"method": "r²SCAN", "program": "dft", "energy_above_hull_meV_per_atom": 14, "magnetic_order": "none"}, "notes_on_the_results": {"notes": ["The bands have a gap of 4.78 eV, against a gap of 4.78 eV without spin–orbit coupling.", "Within 0.3 eV of their bottom, the conduction bands have minima at the zone-boundary point k = (0.5, −0.5, 0) (one valley), at Γ (one valley, 0.06 eV higher) and at the zone-boundary point k = (0.5, −0.5, 0) (one valley, 0.11 eV higher). Here k is in the reciprocal axes of the conventional cell. Valleys with a barrier of under 15 meV between them count as one.", "The highest power factor is sought among the dopings of 10¹⁷ to 10²¹ per cm³ that give the coefficient the carriers' own sign, and leave the Fermi level within 0.5 eV of the gap. At 900 K it is still rising at one of those limits."]}, "run_times": {"this_property": ["r²SCAN+SOC single point with band energies, 2 runs (20 atoms, 48 k-points): 49 s (bands at 100 k-points) and 61 s (bands at 180 k-points) on 16 vCPUs (Intel Xeon).", "BoltzTraP2, band interpolation and Boltzmann transport (20 atoms, 20 bands, 252 irreducible k-points): 5 s on 4 vCPUs (AMD EPYC).", "BoltzTraP2, band interpolation and search for valleys (20 atoms, 20 bands, 252 irreducible k-points): 3 s on 4 vCPUs (AMD EPYC).", "Together these used 30 vCPU-minutes."]}}